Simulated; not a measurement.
{"formula": "Fe2TiO5", "space_group": "Cmc2_1", "property": "effective masses", "method": {"name": "r²SCAN+U without spin–orbit coupling or phonons, as the bare bands' conductivity masses, averaged over each edge's carriers at 300 K", "program": "The DFT code and BoltzTraP2 26.3.1"}, "notes": ["A carrier's mass is the harmonic mean over directions.", "The distance to the next band is the least at one k-point, among the states within 0.1 eV of the edge.", "The masses are averaged over magnetic domains.", "The moments are held in their order, which a real crystal may have lost at 300 K. Another order, even of nearly the same energy, can halve or double a heavy mass.", "These masses can depend strongly on the U, and with the same U two codes differed by a quarter in one of our tests. Real carriers in such a crystal may hop as small polarons, which are left out.", "The remaining notes are on the crystal's structure and ground state.", "In our tests on oxides, the gap in r²SCAN with a U missed measured ones by 0.5 eV on average, and was about as often too wide as too narrow.", "r²SCAN+U can choose the wrong magnetic order, or give one to a crystal that really has none."], "caution": "Some of these results are doubtful; see the notes after them.", "structure": {"cell": {"a": 3.734, "b": 9.806, "c": 9.997}, "sites": [["Fe", "4a", 0, 0.138, 0], ["Fe", "4a", 0, 0.189, 0.3184], ["Ti", "4a", 0, 0.133, 0.6289], ["O", "4a", 0, 0.0461, 0.1822], ["O", "4a", 0, 0.0494, 0.4525], ["O", "4a", 0, 0.2364, 0.8112], ["O", "4a", 0, 0.3037, 0.4971], ["O", "4a", 0, 0.3163, 0.1395]], "relaxed_in": "r²SCAN+U (U = 2.5 eV on Fe and 1.4 eV on Ti)", "starting_structure": "a calculated one from the Alexandria database"}, "values": {"electron_mass_mₑ": 19, "electron_masses_by_direction_mₑ": {"along a": 9.9, "along b": 31, "along c": 41}, "electron_density_of_states_mass_mₑ": 18, "effective_density_of_conduction_states_at_300_K_per_cm3": 1.9e+21, "distance_to_the_next_conduction_band_of_its_spin_eV": 0.0, "hole_mass_mₑ": 3.2, "hole_masses_by_direction_mₑ": {"along b": 2.2, "along a": 3.3, "along c": 5.5}, "hole_density_of_states_mass_mₑ": 4.3, "effective_density_of_valence_states_at_300_K_per_cm3": 2.2e+20, "distance_to_the_next_valence_band_of_its_spin_eV": 0.0}, "ground_state": {"method": "r²SCAN+U", "program": "dft", "energy_above_hull_meV_per_atom": 19, "magnetic_order": "antiferromagnetic"}, "notes_on_the_results": {"notes": ["The magnetic cell is twice as large as the crystal's primitive cell. That folds the bands, so the next band can be the same one, brought from another wavevector.", "The remaining notes are on the crystal's structure and ground state.", "In its magnetic order, a distortion shifts atoms by up to 0.01 Å, which is averaged out in the structure that is given."], "on_the_method": {"known_error": "We have no test on magnets or on bands as narrow as its electrons' and holes', whose masses depend strongly on the functional and the U, and whose real carriers often hop as small polarons."}}, "run_times": {"this_property": ["r²SCAN+U single point with band energies, 8 runs (32 atoms, 120 k-points, spin-polarised): from 46 s (bands at 2 k-points) to 6.2 min (bands at 261 k-points) on 16 vCPUs, summing to 24 min.", "BoltzTraP2, band interpolation and Boltzmann transport (32 atoms, 32 bands, 547 irreducible k-points): 8 s on 4 vCPUs (AMD EPYC).", "Together these used 6.4 vCPU-hours."]}}